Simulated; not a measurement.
{"formula": "K2(PF6)Br", "space_group": "C2/m", "property": "band gap", "method": {"name": "HSE06, without phonons or spin–orbit coupling, but for the values that name the coupling", "program": "dft"}, "notes": ["The change that spin–orbit coupling makes to the gap is from HSE06 made self-consistent with it.", "Coordinates of k are in the reciprocal axes of the conventional cell."], "caution": "The crystal's structure or ground state is in some doubt; see the notes after the results.", "values": {"band_gap_eV": 5.95, "gap_type": "direct", "valence_top_at": "Γ", "conduction_bottom_at": "Γ", "least_direct_gap_eV": 5.95, "band_gap_with_spin_orbit_eV": 5.8, "least_direct_gap_with_spin_orbit_eV": 5.8}, "structure": {"cell": {"a": 8.801, "b": 5.051, "c": 8.719, "beta": 108.01}, "sites": [["K", "4i", 0.2461, 0, 0.7209], ["P", "2a", 0, 0, 0], ["Br", "2d", 0, 0.5, 0.5], ["F", "4i", 0.1563, 0, 0.1591], ["F", "8j", 0.0798, 0.2259, 0.9191]], "relaxed_in": "r²SCAN", "starting_structure": "a calculated one from the Alexandria database"}, "ground_state": {"method": "r²SCAN", "program": "dft", "energy_above_hull_meV_per_atom": 22, "band_gap_eV": 5.32, "magnetic_order": "none"}, "notes_on_the_results": {"notes": ["The valence bands are as high at the zone-boundary point k = (0, 0, 0.5), to within 0.01 eV.", "The remaining notes are on the crystal's structure and ground state.", "The crystal's relaxation moved far from the starting structure."], "on_the_method": {"known_error": "In our tests on ten ionic halides to which it gave 4 to 6 eV, HSE06 was 1.1 to 2.6 eV narrower than the measured band gap."}}, "run_times": {"this_property": ["HSE06 single point with band energies (10 atoms, 30 k-points, bands at 5 k-points): 11 s on 16 vCPUs (Intel Xeon).", "r²SCAN+SOC single point with band energies (10 atoms, 32 k-points, with a search for the band edges over many further k-points): 11 s on 16 vCPUs (Intel Xeon).", "HSE06+SOC single point (10 atoms, 30 k-points): 68 s on 16 vCPUs (Intel Xeon).", "Together these used 24 vCPU-minutes."]}}